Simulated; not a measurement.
{"formula": "C14H34B18CoOS4", "space_group": "P1", "property": "band gap and magnetic moments under pressure", "method": {"name": "r²SCAN+rVV10, from cells of slightly less and more volume with the shape and atoms relaxed, at 0 K", "program": "dft", "known_error": "In our tests of r²SCAN on nine mostly stiff crystals without moments, the gap's dE/d ln V was on average 1.0 eV from the measured one and its dE/dP 7 meV per GPa, though a soft crystal's error per GPa can be many times that, and those tests say nothing of a magnet's slopes."}, "notes": ["Its molecules, chains or layers are only weakly bound to one another, so the modulus, and any slope per GPa, is rough.", "The remaining notes are on the crystal's structure and ground state.", "r²SCAN+rVV10 can choose the wrong magnetic order, or give one to a crystal that really has none."], "caution": "Some of these results are doubtful; see the notes after them.", "structure": {"cell": {"a": 6.908, "b": 9.574, "c": 10.955, "alpha": 73.13, "beta": 84.73, "gamma": 76.43}, "sites": [["Co", "1a", -0.0021, -0.0002, 0.0018], ["H", "1a", 0.0238, 0.2077, 0.2909], ["H", "1a", 0.0646, 0.3073, 0.639], ["H", "1a", 0.1079, 0.6076, 0.6002], ["H", "1a", 0.1464, 0.6942, 0.1027], ["H", "1a", 0.1613, 0.8875, 0.4674], ["H", "1a", 0.1726, 0.1859, 0.0516], ["H", "1a", 0.2357, 0.8285, 0.883], ["H", "1a", 0.2853, 0.9946, 0.6444], ["H", "1a", 0.243, 0.3062, 0.4447], ["H", "1a", 0.2725, 0.1025, 0.847], ["H", "1a", 0.2872, 0.4423, 0.6008], ["H", "1a", 0.3239, 0.6173, 0.5022], ["H", "1a", 0.3778, 0.9238, 0.049], ["H", "1a", 0.4093, 0.7128, 0.2851], ["H", "1a", 0.4261, 0.0308, 0.2408], ["H", "1a", 0.3987, 0.1462, 0.4128], ["H", "1a", 0.4887, 0.2416, 0.5031], ["H", "1a", 0.5141, 0.7645, 0.4895], ["H", "1a", 0.5583, 0.1117, 0.0524], ["H", "1a", 0.6212, 0.8482, 0.5824], ["H", "1a", 0.5762, 0.9821, 0.7461], ["H", "1a", 0.6192, 0.3033, 0.7019], ["H", "1a", 0.677, 0.3899, 0.4876], ["H", "1a", 0.7069, 0.8625, 0.1626], ["H", "1a", 0.7263, 0.5593, 0.384], ["H", "1a", 0.7572, 0.6836, 0.5485], ["H", "1a", 0.7348, 0.9912, 0.3753], ["H", "1a", 0.7516, 0.2036, 0.1143], ["H", "1a", 0.8399, 0.7772, 0.96], ["H", "1a", 0.8542, 0.1128, 0.5342], ["H", "1a", 0.8922, 0.3875, 0.3877], ["H", "1a", 0.9118, 0.3082, 0.8908], ["H", "1a", 0.9803, 0.6775, 0.3715], ["H", "1a", 0.9962, 0.7924, 0.7089], ["B", "1a", 0.0141, 0.7909, 0.3018], ["B", "1a", 0.0023, 0.2024, 0.701], ["B", "1a", 0.0379, 0.0953, 0.262], ["B", "1a", 0.1001, 0.8008, 0.1426], ["B", "1a", 0.1211, 0.911, 0.359], ["B", "1a", 0.1319, 0.0219, 0.6994], ["B", "1a", 0.2617, 0.807, 0.2584], ["B", "1a", 0.2763, 0.9931, 0.2357], ["B", "1a", 0.7257, 0.011, 0.7684], ["B", "1a", 0.7283, 0.0823, 0.903], ["B", "1a", 0.7512, 0.1984, 0.7421], ["B", "1a", 0.8556, 0.9007, 0.1723], ["B", "1a", 0.8729, 0.9712, 0.3043], ["B", "1a", 0.8701, 0.8955, 0.901], ["B", "1a", 0.8743, 0.0912, 0.1472], ["B", "1a", 0.8853, 0.0885, 0.6441], ["B", "1a", 0.9109, 0.1992, 0.8594], ["B", "1a", 0.9623, 0.9037, 0.7419], ["C", "1a", 0.1046, 0.9165, 0.8533], ["C", "1a", 0.1192, 0.0908, 0.1128], ["C", "1a", 0.1275, 0.0867, 0.8305], ["C", "1a", 0.2454, 0.9274, 0.1105], ["C", "1a", 0.2676, 0.5606, 0.5948], ["C", "1a", 0.374, 0.5773, 0.7], ["C", "1a", 0.3968, 0.2568, 0.4227], ["C", "1a", 0.4734, 0.3514, 0.3031], ["C", "1a", 0.4826, 0.5272, 0.9303], ["C", "1a", 0.5046, 0.4785, 0.0617], ["C", "1a", 0.5224, 0.6514, 0.6894], ["C", "1a", 0.6078, 0.7414, 0.5709], ["C", "1a", 0.6211, 0.4264, 0.2906], ["C", "1a", 0.7348, 0.4412, 0.3936], ["O", "1a", 0.5417, 0.1159, 0.965], ["S", "1a", 0.3079, 0.4844, 0.8536], ["S", "1a", 0.3598, 0.3687, 0.1626], ["S", "1a", 0.6277, 0.6387, 0.8311], ["S", "1a", 0.68, 0.523, 0.1365]], "relaxed_in": "r²SCAN+rVV10", "starting_structure": "a measured one from the Crystallography Open Database"}, "values": {"gap_slope_with_pressure_meV_per_GPa": -59.2, "gap_slope_with_log_volume_eV": 0.72, "least_direct_gap_slope_with_log_volume_eV": -0.71, "log_moment_slope_with_log_volume": null, "hydrostatic_bulk_modulus_GPa": 12.2}, "ground_state": {"method": "r²SCAN+rVV10", "program": "dft", "energy_above_hull_meV_per_atom": 202, "band_gap_eV": 0.28, "magnetic_order": "ferromagnetic", "kind_of_order_is_decided_in_this_method": false}, "notes_on_the_results": {"notes": ["With 1% less and more volume (steps of 0.01 in ln V), and the shape and atoms relaxed, in the same magnetic order, the pressure changes by +0.13 and −0.12 GPa, which is a bulk modulus of 12.2 GPa. Each 1% of volume changes a by 0.33%, b by 0.43% and c by 0.29%, and the angles too.", "The r²SCAN+rVV10 gap changes by −7 meV when squeezed and by +7 meV when stretched, so dE/d ln V is 0.72 eV and dE/dP is −59.2 meV per GPa.", "The least direct gap changes by +7 meV when squeezed and by −7 meV when stretched, so its dE/d ln V is −0.71 eV and its dE/dP is 58.2 meV per GPa.", "The moments are too weak for a slope, at 0.016 μB per atom. From the squeezed cell to the stretched one, the integral of the spin density's size is 0.016, 0.016 and 0.016 μB per atom.", "A slope of under 1 eV in the volume is within the method's error, so even its sign is unsure.", "The remaining notes are on the crystal's structure and ground state.", "Its volume ends 6% smaller than in the measured structure from which it began. The calculation leaves out thermal and zero-point expansion.", "In r²SCAN+rVV10, a gap as narrow as this crystal's is often half the real one, or less."]}, "run_times": {"this_property": ["r²SCAN+rVV10 relaxation in a fixed cell, 11 runs (72 atoms, 72 k-points, spin-polarised): from 4.3 min (1 step) to 15 min (8 steps) on 16 vCPUs (Intel Xeon), summing to 1.9 h.", "r²SCAN+rVV10 single point with band energies, 2 runs (72 atoms, 72 k-points, bands at 102 k-points, spin-polarised): 6.2 to 6.3 min each on 16 vCPUs (Intel Xeon).", "Together these used 34 vCPU-hours."]}}